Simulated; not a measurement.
{"formula": "Tb4Sb3", "space_group": "I-43d", "property": "dilute substitutional solute", "of": {"solute": "Fe"}, "method": {"name": "r²SCAN+rVV10 supercell, relaxed in a fixed cell and corrected for its strain", "program": "our DFT code", "known_error": "In pure non-magnetic metals, plain r²SCAN missed 22 measured heats of solution by 0.13 eV on average and up to 0.5, 32 changes of volume by 0.6 Å³ and up to 3.8, with transition metals' the worst, and 18 bindings with a vacancy by 0.07 eV and up to 0.2, and all three heats at saturation were 0.3 to 0.7 eV too high; no compound was checked."}, "notes": ["One atom of Fe took the place of one of Sb or Tb in a supercell of 56 atoms that repeats every 13.0 Å, and the atoms were relaxed in the fixed cell. Each of two unlike sites was calculated.", "No site between the atoms was calculated. Each cell was relaxed again after the Fe had been pushed 0.3 Å off its place, so that no symmetry could hold it. That gained no more than 0.02 eV. A lower form may still have been missed. Zero-point motion and the entropy of vibrations are left out. The 4f electrons of Tb are held in the core, so their moments are left out, and their number can't change.", "The values leave out spin–orbit coupling.", "The remaining notes are on the crystal's structure and ground state.", "Tb is calculated as trivalent, with its 4f electrons held in the core, so their moment and levels are left out. Its PAW file is pslibrary's, regenerated with an added f projector that was set by agreement with VASP.", "The ground state's values with spin–orbit coupling are our DFT code's without it, plus the changes that VASP finds in r²SCAN, since our DFT code can't add it with our PAW files that hold 4f electrons in the core."], "structure": {"cell": {"a": 9.162}, "sites": [["Tb", "16c", 0.0718, 0.0718, 0.0718], ["Sb", "12a", 0.375, 0, 0.25]], "relaxed_in": "r²SCAN+rVV10", "starting_structure": "a measured one from the Crystallography Open Database"}, "values": {"replaces": "Sb", "heat_of_solution_from_its_element_eV": 1.02, "chemical_potential_of_the_replaced_atom_for_that_heat_from_its_element_eV": -2.51, "heat_of_solution_at_saturation_eV": 1.02, "change_of_volume_Å3_per_solute_atom": -4.5, "solute_moment_μB": 2.5}, "ground_state": {"method": "r²SCAN+rVV10", "program": "our DFT code", "energy_above_hull_meV_per_atom": 31, "magnetic_order_without_4f_moments": "none"}, "notes_on_the_results": {"notes": ["Its heat of solution on Sb is 1.02 eV, counted from ferromagnetic bcc Fe (space group Im-3m). By these energies the host lies above a mixture of other phases, and so can't grow in equilibrium. The conditions that those would set stand in for its growth, with a chemical potential, counted from the element at 0 K, of −2.51 eV for Sb. The heat would be 2.52 eV on Tb. None of the compounds of Fe that were calculated would form first in that growth, so the heat at saturation is the same. The higher the heat at saturation, the less dissolves. The host lies 31 meV per atom above its competing phases of other formulas, and is taken as level with them for the chemical potentials, which is a convention: setting them by the host and some of those phases could move a heat by many times that much. r²SCAN puts the magnetic metal Fe too low in energy beside many of its compounds, so a heat that is counted from it may be some tenths of an eV too high, above all where the solute loses its moment.", "With the Fe on Sb, relaxing moves the nearest atoms: 8 Tb by 0.09 to 0.26 Å inwards. The Fe stays on the site, and as nearest neighbours has 8 Tb at 2.80 to 3.20 Å. By the cell's stress and the host's bulk modulus, each atom of Fe would shrink the crystal by 4.5 Å³, or 16% of a mean atom's volume. The Fe has a moment of 2.54 μB. A real solute's may fluctuate or be screened, which this calculation can't show, and its size and heat depend on it. The cell has a net moment of 2.62 μB, along the solute's. The host's largest moments, up to 0.14 μB, are on 4 Tb at 3.1 Å from the solute's site.", "On Tb the Fe would change the volume by +0.9 Å³, ends 1.19 Å off the site, has a moment of 2.72 μB, and has 3 Sb at 2.59 Å and 1 Tb at 2.83 Å."]}, "run_times": {"this_property": ["Choice of a supercell: 3 s on 16 vCPUs (AMD EPYC).", "Our DFT code, r²SCAN+rVV10 single point, 7 runs: from 13 s (14 atoms, 500 k-points) to 41 min (56 atoms, 5×5×5 k-mesh, spin-polarised) on 16 vCPUs (Intel Xeon), summing to 88 min.", "Our DFT code, r²SCAN+rVV10 relaxation in a fixed cell, 8 runs (56 atoms, 16 k-points): from 26 s (4 steps) to 12 min (spin-polarised, 5 steps) on 16 vCPUs, summing to 36 min.", "Together these used 33 vCPU-hours.", "Its runs, timed or not, include those on the perfect crystal, but not any shared ones behind its elements' energies and its competing phases."]}}